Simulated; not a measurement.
{"series": "A molecule breaks one of a surface atom's bonds (the etchant: HF; the proton's relay: a group of the surface; the surface: amorphous SiO₂ with 4.1 OH per nm²; the site: 1; the bond: to *O (a back bond); the atom's bonds to the solid: 3)", "what_changes": "the atom's end groups", "about": "These values are gathered from the members' own records, and the series may have further members that aren't given here. A pair of members is compared in the methods that have both. The methods disagree on it if two put it in opposite orders, each by more than any stated margin, and it's otherwise too close to tell if one is within that margin. Signs are counted likewise. A percentage is null where the mean size is within the margin. Agreement between methods doesn't show that they're right.", "quantities": [{"quantity": "the barrier from the lowest earlier minimum on the surface to the saddle, in eV", "methods_and_checks": ["Plane-wave PAW DFT on slabs in the DFT code, with no zero-point terms. A learned potential proposed the structures, r²SCAN+rVV10 converged them, and any other method is a single point on those. Where 17 saddles from the same search were set against experiments, mostly for small molecules on silicon and metals, r²SCAN+rVV10's energy from the gas was off by 0.38 eV on average (70% of their mean size), and too low in 16. Against seven measured activation energies of eliminations from silanes, halodisilanes and germanes in the gas, r²SCAN+rVV10 with zero-point terms was off by 0.18 eV on average (8%), and missed our mark on the changes between like reactions (0.28 eV off, or about 100% of their mean size). On those molecules ωB97M-V (7%) and CCSD(T) (5%) met our marks. The highest step of one atom's removal didn't predict the measured activation energies of eight whole etches of Si and SiO₂, and missed our mark. Three of those, all by halogens or their atoms, had a stage for which no path to a stable product was found, and the other five were off by 0.8 eV on average (about 80%). RPBE has no dispersion term, so can put a state that dispersion binds, as it does a large adsorbed molecule, far too high. The methods' agreement is therefore also counted without it. A value “on a cluster” is a hybrid's on the slab, corrected to the named method on a cluster that is cut from it, and so isn't independent of that hybrid's."], "members": [{"member": "(OH)", "note": "Its own record lists a doubt.", "r²SCAN+rVV10": 0.98, "CCSD(T) on a cluster": 1.12, "HSE06-D3(BJ)": 1.16, "rev-vdW-DF2": 1.02, "RPBE": 1.22, "ωB97M-V": 1.02}, {"member": "F", "note": "Its own record lists a doubt. It counts from a form of the surface 0.24 eV below the prepared one.", "r²SCAN+rVV10": 0.88, "CCSD(T) on a cluster": 1.02, "HSE06-D3(BJ)": 0.97, "rev-vdW-DF2": 0.82, "RPBE": 0.97, "ωB97M-V": 0.94}], "agreement": {"margin": 0.03, "all methods but CCSD(T) on a cluster and RPBE": {"on_each_member's_sign": {"agree": 2, "disagree": 0}, "on_each_pair's_order": {"agree": 1, "disagree": 0}}, "all methods": {"on_each_member's_sign": {"agree": 2, "disagree": 0}, "on_each_pair's_order": {"agree": 1, "disagree": 0}}, "HSE06-D3(BJ) against r²SCAN+rVV10": {"on_each_member's_sign": {"agree": 2, "disagree": 0}, "on_each_pair's_order": {"agree": 1, "disagree": 0}, "mean_difference": 0.135, "mean_absolute_difference_as_percent_of_the_mean_size": 14.5, "mean_absolute_difference_in_changes_between_members_as_percent_of_their_mean_size": 90.0}, "rev-vdW-DF2 against r²SCAN+rVV10": {"on_each_member's_sign": {"agree": 2, "disagree": 0}, "on_each_pair's_order": {"agree": 1, "disagree": 0}, "mean_difference": -0.01, "mean_absolute_difference_as_percent_of_the_mean_size": 5.4, "mean_absolute_difference_in_changes_between_members_as_percent_of_their_mean_size": 100.0}, "ωB97M-V against r²SCAN+rVV10": {"on_each_member's_sign": {"agree": 2, "disagree": 0}, "on_each_pair's_order": {"agree": 1, "disagree": 0}, "mean_difference": 0.05, "mean_absolute_difference_as_percent_of_the_mean_size": 5.4, "mean_absolute_difference_in_changes_between_members_as_percent_of_their_mean_size": 20.0}, "CCSD(T) on a cluster against r²SCAN+rVV10": {"on_each_member's_sign": {"agree": 2, "disagree": 0}, "on_each_pair's_order": {"agree": 1, "disagree": 0}, "mean_difference": 0.14, "mean_absolute_difference_as_percent_of_the_mean_size": 15.1, "mean_absolute_difference_in_changes_between_members_as_percent_of_their_mean_size": 0.0}, "RPBE against r²SCAN+rVV10": {"on_each_member's_sign": {"agree": 2, "disagree": 0}, "on_each_pair's_order": {"agree": 1, "disagree": 0}, "mean_difference": 0.165, "mean_absolute_difference_as_percent_of_the_mean_size": 17.7, "mean_absolute_difference_in_changes_between_members_as_percent_of_their_mean_size": 150.0}}}, {"quantity": "the largest rise on the whole way from the reactants to the products, any desorption included, in eV", "methods_and_checks": ["Plane-wave PAW DFT on slabs in the DFT code, with no zero-point terms. A learned potential proposed the structures, r²SCAN+rVV10 converged them, and any other method is a single point on those. Where 17 saddles from the same search were set against experiments, mostly for small molecules on silicon and metals, r²SCAN+rVV10's energy from the gas was off by 0.38 eV on average (70% of their mean size), and too low in 16. Against seven measured activation energies of eliminations from silanes, halodisilanes and germanes in the gas, r²SCAN+rVV10 with zero-point terms was off by 0.18 eV on average (8%), and missed our mark on the changes between like reactions (0.28 eV off, or about 100% of their mean size). On those molecules ωB97M-V (7%) and CCSD(T) (5%) met our marks. The highest step of one atom's removal didn't predict the measured activation energies of eight whole etches of Si and SiO₂, and missed our mark. Three of those, all by halogens or their atoms, had a stage for which no path to a stable product was found, and the other five were off by 0.8 eV on average (about 80%). RPBE has no dispersion term, so can put a state that dispersion binds, as it does a large adsorbed molecule, far too high. The methods' agreement is therefore also counted without it. A value “on a cluster” is a hybrid's on the slab, corrected to the named method on a cluster that is cut from it, and so isn't independent of that hybrid's."], "members": [{"member": "(OH)", "note": "Its own record lists a doubt.", "r²SCAN+rVV10": 0.98, "CCSD(T) on a cluster": 1.12, "HSE06-D3(BJ)": 1.16, "rev-vdW-DF2": 1.02, "RPBE": 1.22, "ωB97M-V": 1.02}, {"member": "F", "note": "Its own record lists a doubt. It counts from a form of the surface 0.24 eV below the prepared one.", "r²SCAN+rVV10": 0.88, "CCSD(T) on a cluster": 1.02, "HSE06-D3(BJ)": 0.97, "rev-vdW-DF2": 0.82, "RPBE": 0.97, "ωB97M-V": 0.94}], "agreement": {"margin": 0.03, "all methods but CCSD(T) on a cluster and RPBE": {"on_each_member's_sign": {"agree": 2, "disagree": 0}, "on_each_pair's_order": {"agree": 1, "disagree": 0}}, "all methods": {"on_each_member's_sign": {"agree": 2, "disagree": 0}, "on_each_pair's_order": {"agree": 1, "disagree": 0}}, "HSE06-D3(BJ) against r²SCAN+rVV10": {"on_each_member's_sign": {"agree": 2, "disagree": 0}, "on_each_pair's_order": {"agree": 1, "disagree": 0}, "mean_difference": 0.135, "mean_absolute_difference_as_percent_of_the_mean_size": 14.5, "mean_absolute_difference_in_changes_between_members_as_percent_of_their_mean_size": 90.0}, "rev-vdW-DF2 against r²SCAN+rVV10": {"on_each_member's_sign": {"agree": 2, "disagree": 0}, "on_each_pair's_order": {"agree": 1, "disagree": 0}, "mean_difference": -0.01, "mean_absolute_difference_as_percent_of_the_mean_size": 5.4, "mean_absolute_difference_in_changes_between_members_as_percent_of_their_mean_size": 100.0}, "ωB97M-V against r²SCAN+rVV10": {"on_each_member's_sign": {"agree": 2, "disagree": 0}, "on_each_pair's_order": {"agree": 1, "disagree": 0}, "mean_difference": 0.05, "mean_absolute_difference_as_percent_of_the_mean_size": 5.4, "mean_absolute_difference_in_changes_between_members_as_percent_of_their_mean_size": 20.0}, "CCSD(T) on a cluster against r²SCAN+rVV10": {"on_each_member's_sign": {"agree": 2, "disagree": 0}, "on_each_pair's_order": {"agree": 1, "disagree": 0}, "mean_difference": 0.14, "mean_absolute_difference_as_percent_of_the_mean_size": 15.1, "mean_absolute_difference_in_changes_between_members_as_percent_of_their_mean_size": 0.0}, "RPBE against r²SCAN+rVV10": {"on_each_member's_sign": {"agree": 2, "disagree": 0}, "on_each_pair's_order": {"agree": 1, "disagree": 0}, "mean_difference": 0.165, "mean_absolute_difference_as_percent_of_the_mean_size": 17.7, "mean_absolute_difference_in_changes_between_members_as_percent_of_their_mean_size": 150.0}}}, {"quantity": "the saddle's energy from the gas, in eV", "methods_and_checks": ["Plane-wave PAW DFT on slabs in the DFT code, with no zero-point terms. A learned potential proposed the structures, r²SCAN+rVV10 converged them, and any other method is a single point on those. Where 17 saddles from the same search were set against experiments, mostly for small molecules on silicon and metals, r²SCAN+rVV10's energy from the gas was off by 0.38 eV on average (70% of their mean size), and too low in 16. Against seven measured activation energies of eliminations from silanes, halodisilanes and germanes in the gas, r²SCAN+rVV10 with zero-point terms was off by 0.18 eV on average (8%), and missed our mark on the changes between like reactions (0.28 eV off, or about 100% of their mean size). On those molecules ωB97M-V (7%) and CCSD(T) (5%) met our marks. The highest step of one atom's removal didn't predict the measured activation energies of eight whole etches of Si and SiO₂, and missed our mark. Three of those, all by halogens or their atoms, had a stage for which no path to a stable product was found, and the other five were off by 0.8 eV on average (about 80%). RPBE has no dispersion term, so can put a state that dispersion binds, as it does a large adsorbed molecule, far too high. The methods' agreement is therefore also counted without it. A value “on a cluster” is a hybrid's on the slab, corrected to the named method on a cluster that is cut from it, and so isn't independent of that hybrid's."], "members": [{"member": "(OH)", "note": "Its own record lists a doubt.", "r²SCAN+rVV10": 0.2, "CCSD(T) on a cluster": 0.44, "HSE06-D3(BJ)": 0.42, "rev-vdW-DF2": 0.29, "RPBE": 0.76, "ωB97M-V": 0.32}, {"member": "F", "note": "Its own record lists a doubt. It counts from a form of the surface 0.24 eV below the prepared one.", "r²SCAN+rVV10": 0.22, "CCSD(T) on a cluster": 0.52, "HSE06-D3(BJ)": 0.44, "rev-vdW-DF2": 0.29, "RPBE": 0.8, "ωB97M-V": 0.4}], "agreement": {"margin": 0.03, "all methods but CCSD(T) on a cluster and RPBE": {"on_each_member's_sign": {"agree": 2, "disagree": 0}, "on_each_pair's_order": {"agree": 0, "disagree": 0, "too_close_to_tell": 1}}, "all methods": {"on_each_member's_sign": {"agree": 2, "disagree": 0}, "on_each_pair's_order": {"agree": 0, "disagree": 0, "too_close_to_tell": 1}}, "HSE06-D3(BJ) against r²SCAN+rVV10": {"on_each_member's_sign": {"agree": 2, "disagree": 0}, "on_each_pair's_order": {"agree": 0, "disagree": 0, "too_close_to_tell": 1}, "mean_difference": 0.22, "mean_absolute_difference_as_percent_of_the_mean_size": 104.8, "mean_absolute_difference_in_changes_between_members_as_percent_of_their_mean_size": null}, "rev-vdW-DF2 against r²SCAN+rVV10": {"on_each_member's_sign": {"agree": 2, "disagree": 0}, "on_each_pair's_order": {"agree": 0, "disagree": 0, "too_close_to_tell": 1}, "mean_difference": 0.08, "mean_absolute_difference_as_percent_of_the_mean_size": 38.1, "mean_absolute_difference_in_changes_between_members_as_percent_of_their_mean_size": null}, "ωB97M-V against r²SCAN+rVV10": {"on_each_member's_sign": {"agree": 2, "disagree": 0}, "on_each_pair's_order": {"agree": 0, "disagree": 0, "too_close_to_tell": 1}, "mean_difference": 0.15, "mean_absolute_difference_as_percent_of_the_mean_size": 71.4, "mean_absolute_difference_in_changes_between_members_as_percent_of_their_mean_size": null}, "CCSD(T) on a cluster against r²SCAN+rVV10": {"on_each_member's_sign": {"agree": 2, "disagree": 0}, "on_each_pair's_order": {"agree": 0, "disagree": 0, "too_close_to_tell": 1}, "mean_difference": 0.27, "mean_absolute_difference_as_percent_of_the_mean_size": 128.6, "mean_absolute_difference_in_changes_between_members_as_percent_of_their_mean_size": null}, "RPBE against r²SCAN+rVV10": {"on_each_member's_sign": {"agree": 2, "disagree": 0}, "on_each_pair's_order": {"agree": 0, "disagree": 0, "too_close_to_tell": 1}, "mean_difference": 0.57, "mean_absolute_difference_as_percent_of_the_mean_size": 271.4, "mean_absolute_difference_in_changes_between_members_as_percent_of_their_mean_size": null}}}, {"quantity": "the adsorption energy, in eV", "methods_and_checks": ["Plane-wave PAW DFT on slabs in the DFT code, with no zero-point terms. A learned potential proposed the structures, r²SCAN+rVV10 converged them, and any other method is a single point on those. Where 17 saddles from the same search were set against experiments, mostly for small molecules on silicon and metals, r²SCAN+rVV10's energy from the gas was off by 0.38 eV on average (70% of their mean size), and too low in 16. Against seven measured activation energies of eliminations from silanes, halodisilanes and germanes in the gas, r²SCAN+rVV10 with zero-point terms was off by 0.18 eV on average (8%), and missed our mark on the changes between like reactions (0.28 eV off, or about 100% of their mean size). On those molecules ωB97M-V (7%) and CCSD(T) (5%) met our marks. The highest step of one atom's removal didn't predict the measured activation energies of eight whole etches of Si and SiO₂, and missed our mark. Three of those, all by halogens or their atoms, had a stage for which no path to a stable product was found, and the other five were off by 0.8 eV on average (about 80%). RPBE has no dispersion term, so can put a state that dispersion binds, as it does a large adsorbed molecule, far too high. The methods' agreement is therefore also counted without it. A value “on a cluster” is a hybrid's on the slab, corrected to the named method on a cluster that is cut from it, and so isn't independent of that hybrid's."], "members": [{"member": "(OH)", "note": "Its own record lists a doubt.", "r²SCAN+rVV10": -0.78, "CCSD(T) on a cluster": -0.68, "HSE06-D3(BJ)": -0.74, "rev-vdW-DF2": -0.73, "RPBE": -0.46, "ωB97M-V": -0.7}, {"member": "F", "note": "Its own record lists a doubt. It counts from a form of the surface 0.24 eV below the prepared one.", "r²SCAN+rVV10": -0.65, "CCSD(T) on a cluster": -0.5, "HSE06-D3(BJ)": -0.53, "rev-vdW-DF2": -0.53, "RPBE": -0.17, "ωB97M-V": -0.53}], "agreement": {"margin": 0.03, "all methods but CCSD(T) on a cluster and RPBE": {"on_each_member's_sign": {"agree": 2, "disagree": 0}, "on_each_pair's_order": {"agree": 1, "disagree": 0}}, "all methods": {"on_each_member's_sign": {"agree": 2, "disagree": 0}, "on_each_pair's_order": {"agree": 1, "disagree": 0}}, "HSE06-D3(BJ) against r²SCAN+rVV10": {"on_each_member's_sign": {"agree": 2, "disagree": 0}, "on_each_pair's_order": {"agree": 1, "disagree": 0}, "mean_difference": 0.08, "mean_absolute_difference_as_percent_of_the_mean_size": 11.2, "mean_absolute_difference_in_changes_between_members_as_percent_of_their_mean_size": 61.5}, "rev-vdW-DF2 against r²SCAN+rVV10": {"on_each_member's_sign": {"agree": 2, "disagree": 0}, "on_each_pair's_order": {"agree": 1, "disagree": 0}, "mean_difference": 0.085, "mean_absolute_difference_as_percent_of_the_mean_size": 11.9, "mean_absolute_difference_in_changes_between_members_as_percent_of_their_mean_size": 53.8}, "ωB97M-V against r²SCAN+rVV10": {"on_each_member's_sign": {"agree": 2, "disagree": 0}, "on_each_pair's_order": {"agree": 1, "disagree": 0}, "mean_difference": 0.1, "mean_absolute_difference_as_percent_of_the_mean_size": 14.0, "mean_absolute_difference_in_changes_between_members_as_percent_of_their_mean_size": 30.8}, "CCSD(T) on a cluster against r²SCAN+rVV10": {"on_each_member's_sign": {"agree": 2, "disagree": 0}, "on_each_pair's_order": {"agree": 1, "disagree": 0}, "mean_difference": 0.125, "mean_absolute_difference_as_percent_of_the_mean_size": 17.5, "mean_absolute_difference_in_changes_between_members_as_percent_of_their_mean_size": 38.5}, "RPBE against r²SCAN+rVV10": {"on_each_member's_sign": {"agree": 2, "disagree": 0}, "on_each_pair's_order": {"agree": 1, "disagree": 0}, "mean_difference": 0.4, "mean_absolute_difference_as_percent_of_the_mean_size": 55.9, "mean_absolute_difference_in_changes_between_members_as_percent_of_their_mean_size": 123.1}}}, {"quantity": "the reaction energy, in eV", "methods_and_checks": ["Plane-wave PAW DFT on slabs in the DFT code, with no zero-point terms. A learned potential proposed the structures, r²SCAN+rVV10 converged them, and any other method is a single point on those. Where 17 saddles from the same search were set against experiments, mostly for small molecules on silicon and metals, r²SCAN+rVV10's energy from the gas was off by 0.38 eV on average (70% of their mean size), and too low in 16. Against seven measured activation energies of eliminations from silanes, halodisilanes and germanes in the gas, r²SCAN+rVV10 with zero-point terms was off by 0.18 eV on average (8%), and missed our mark on the changes between like reactions (0.28 eV off, or about 100% of their mean size). On those molecules ωB97M-V (7%) and CCSD(T) (5%) met our marks. The highest step of one atom's removal didn't predict the measured activation energies of eight whole etches of Si and SiO₂, and missed our mark. Three of those, all by halogens or their atoms, had a stage for which no path to a stable product was found, and the other five were off by 0.8 eV on average (about 80%). RPBE has no dispersion term, so can put a state that dispersion binds, as it does a large adsorbed molecule, far too high. The methods' agreement is therefore also counted without it. A value “on a cluster” is a hybrid's on the slab, corrected to the named method on a cluster that is cut from it, and so isn't independent of that hybrid's."], "members": [{"member": "(OH)", "note": "Its own record lists a doubt. It's to the lowest product found, which is at another bond or site than the path. The path's own is -1.31 eV in r²SCAN+rVV10. ", "r²SCAN+rVV10": -1.66, "CCSD(T) on a cluster": -1.59, "HSE06-D3(BJ)": -1.61, "rev-vdW-DF2": -1.58, "RPBE": -1.48, "ωB97M-V": -1.59}, {"member": "F", "note": "Its own record lists a doubt. It counts from a form of the surface 0.24 eV below the prepared one.", "r²SCAN+rVV10": -1.4, "CCSD(T) on a cluster": -1.33, "HSE06-D3(BJ)": -1.33, "rev-vdW-DF2": -1.33, "RPBE": -1.37, "ωB97M-V": -1.34}], "agreement": {"margin": 0.03, "all methods but CCSD(T) on a cluster and RPBE": {"on_each_member's_sign": {"agree": 2, "disagree": 0}, "on_each_pair's_order": {"agree": 1, "disagree": 0}}, "all methods": {"on_each_member's_sign": {"agree": 2, "disagree": 0}, "on_each_pair's_order": {"agree": 1, "disagree": 0}}, "HSE06-D3(BJ) against r²SCAN+rVV10": {"on_each_member's_sign": {"agree": 2, "disagree": 0}, "on_each_pair's_order": {"agree": 1, "disagree": 0}, "mean_difference": 0.06, "mean_absolute_difference_as_percent_of_the_mean_size": 3.9, "mean_absolute_difference_in_changes_between_members_as_percent_of_their_mean_size": 7.7}, "rev-vdW-DF2 against r²SCAN+rVV10": {"on_each_member's_sign": {"agree": 2, "disagree": 0}, "on_each_pair's_order": {"agree": 1, "disagree": 0}, "mean_difference": 0.075, "mean_absolute_difference_as_percent_of_the_mean_size": 4.9, "mean_absolute_difference_in_changes_between_members_as_percent_of_their_mean_size": 3.8}, "ωB97M-V against r²SCAN+rVV10": {"on_each_member's_sign": {"agree": 2, "disagree": 0}, "on_each_pair's_order": {"agree": 1, "disagree": 0}, "mean_difference": 0.065, "mean_absolute_difference_as_percent_of_the_mean_size": 4.2, "mean_absolute_difference_in_changes_between_members_as_percent_of_their_mean_size": 3.8}, "CCSD(T) on a cluster against r²SCAN+rVV10": {"on_each_member's_sign": {"agree": 2, "disagree": 0}, "on_each_pair's_order": {"agree": 1, "disagree": 0}, "mean_difference": 0.07, "mean_absolute_difference_as_percent_of_the_mean_size": 4.6, "mean_absolute_difference_in_changes_between_members_as_percent_of_their_mean_size": 0.0}, "RPBE against r²SCAN+rVV10": {"on_each_member's_sign": {"agree": 2, "disagree": 0}, "on_each_pair's_order": {"agree": 1, "disagree": 0}, "mean_difference": 0.105, "mean_absolute_difference_as_percent_of_the_mean_size": 6.9, "mean_absolute_difference_in_changes_between_members_as_percent_of_their_mean_size": 57.7}}}]}